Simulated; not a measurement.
{"subject": "A step of wet etching: the Si–H bond of Si(OSiH₃)₃–H, attacked in water by Cl₂, as an oxidant, with 3 further water molecules", "context": "The cluster is a free molecule that stands for one site of silicon's native oxide, with no lattice to hold it. The etchant is met in HCl with an oxidant. Clusters and etchants are crossed systematically, so this needn't be a workable etch, and one step's rate isn't a film's etch rate.", "cluster_smiles": "[SiH3]O[Si:1](O[SiH3])(O[SiH3])[H:2]", "etchant_smiles": "[Cl:3][Cl:4]", "numbered_atoms": "1 is the centre, 2 leaves it, and 3 or an atom like it attacks, and parts from 4. Protons on N, O, S and halogens are free to move, so the names are of the starting forms.", "total_charge": 0, "method": {"search": "A learned potential (OrbMol-v2), with a correction for the solvent that we fitted to DFT, searched at random for the complexes, intermediates and saddles, with protons passing directly or by way of the other molecules. It kept only paths on which the named etchant breaks the named bond, though a water may bind the centre too, and which leave the cluster's other bonds whole. So an attack by another of the molecules, on another bond or on a capping group may be faster. Most of that search ran on a quicker network that we taught to copy the potential, which then refined the lowest. All structures are closed shells, so no path by way of radicals, or of the solid's own electrons and holes, was searched.", "structures_and_vibrations": "B3LYP-D4 in PySCF, in a C-PCM continuum of water with SMD's radii (but at least 2 Å for metals), then converged the lowest candidates, followed each saddle downhill to both its ends by relaxations in short steps, and gave the vibrations, by differences of its forces. Its basis is def2-SVP on H to F, and def2-TZVP on heavier atoms without the main groups' f functions, with diffuse functions on N, chalcogens and halogens. Every structure, vibration and energy here is from DFT or beyond. ", "energies": "Final energies are single points by PySCF, in the def2-TZVPD basis with density fitting, in SMD's continuum of water at 25 °C, with SMD18's radii for Br and I and at least 2 Å for each metal. Elements past Kr have def2's scalar-relativistic core potentials, and there is no other relativity, no spin–orbit coupling and no counterpoise correction. The second continuum is C-PCM, with 1.2 times the van der Waals radii (1.32 Å for H, and at least 2.4 Å for metals) and no surface tensions. The values in a vacuum are on the same structures. There most ions with two or more negative charges don't bind their last electrons, which only the basis holds in. CCSD(T) is a composite estimate of its basis limit in a vacuum, with ωB97M-V's solvation energy added: Hartree–Fock in quadruple zeta, MP2's correlation extrapolated from triple and quadruple zeta (both by PySCF), and Psi4's DLPNO-CCSD(T) less its local MP2 in triple zeta, with its normal cut-offs, but for a tight one on pairs and looser ones on triples. The bases are jun-cc-pV(n+d)Z for H, B to F and Al to Cl, cc-pwCVnZ for the d block, and aug-cc-pwCVnZ less its highest diffuse shell for the heavier p block, with core potentials from Cu on. The d block's outer cores and the heavier p block's d shells are correlated, and other cores are frozen. On 14 small reactions of ours, the local approximation was 0.014 eV (0.6% of their mean size) from canonical CCSD(T) on average, and at most 0.04 eV (3%), and bound every complex a little too weakly.", "charges_and_bond_orders": "Charges, Wiberg's bond orders (both in intrinsic atomic orbitals) and frontier levels are ωB97M-V's in SMD. Atoms are numbered by their lines in that point's own structure, and angles are in degrees.", "free_energies": "A free energy adds to each method's energy the zero-point and thermal terms of a rigid rotor and harmonic oscillator, with Grimme's free-rotor entropy for soft modes, at 1 mol/L. Each state is the lowest arrangement that was found for it, with no symmetry number or entropy of conformers, so values are for one bond. Changes of conformer and of hydrogen bonds, the moves of protons away from an intermediate's centre or within the reactants' and products' complexes, and a metal's uptake of water are all taken to be fast.", "barriers_and_rates": "The barrier is the largest rise in free energy along the path, from the separate reactants, their complex, or any intermediate that is reached before that rise's top. B3LYP-D4, with estimated thermal terms, judges which minima off the path are so reached. But where such a minimum seemed deep enough to raise the barrier, and its way in lay within about 30 kJ/mol of that top, ωB97M-V at 25 °C settles it for all methods. Every method's barrier is along the path that is lowest by ωB97M-V, which needn't be its own lowest. Rates are Eyring's, with no tunnelling or recrossing. The continuum is that of pure water at 25 °C at every temperature, which is a rough stand-in for a hot or concentrated bath, and its own entropy is counted in the energy. Bringing molecules together costs a gas's entropy here, so a barrier from the separate reactants probably grows too fast with temperature, by roughly 15 kJ/mol in 100 K, and these rates give no reliable activation energy."}, "known_errors": "These calculations missed their check against measurements, in every method. On 31 measured rates of molecules in water, ωB97M-V's barriers are 13 kJ/mol (17%) off on average, which is over a hundredfold in rate. It orders 49 of 53 clearly different pairs of molecules' rates rightly, but its differences are about as far off as the measured ones are large. Against 19 etch rates of Si, Ge and their compounds, each taken as one site's barrier, it's 27 kJ/mol (30%) off, and orders only 16 of 21 clear pairs rightly, so it doesn't predict selectivities. Its 22 activation energies are 30 kJ/mol (51%) too low on average. No molecule tested an oxidation, fluoride's attack on Si, or any bond of Si or Ge but Si–O, and nothing tested HfO₂, ZrO₂, a low-k film or any III–V compound but AlN. For Si–Si and Si–H bonds, ωB97M-V's barriers are 4 kJ/mol (5%) off on average against five etch rates of silicon, in baths with no oxidant. The products' complex is the lowest oxidised form that was found, which may lie further steps beyond the last saddle. In our own tests, three new searches in place of the one, with an earlier and less thorough way of following them up, moved 102 barriers by 4 kJ/mol (6%) on average, 13 of them by over 10, and by at most 26. Converging and vibrating the structures again in a triple-zeta basis on every atom moved 21 smaller cases' barriers by 1.2 kJ/mol (1.4%) on average, and by at most 4. The forces leave out the grid's response. Adding it, on a finer grid, moved 34 structures' free energies by 0.3 kJ/mol on average (0.4% of a typical barrier), and by at most 3.", "separate_reactants": {"about": "The zero of every level is the cluster alone at 1 mol/L, and the etchant together with its waters at 1 mol/L, each in the continuum.", "cluster": {"centre": "Si3", "centre's_charge": 1.69, "centre's_neighbours": [{"atoms": "Si3–H11", "group": "H, which leaves", "length_ang": 1.463, "bond_order": 0.85, "charge": -0.19}, {"atoms": "Si3–O2", "group": "O(Si)", "length_ang": 1.627, "bond_order": 0.73, "charge": -1.02, "hydrogen_bonds_accepted": 0, "angle_from_the_leaving_atom": 109}, {"atoms": "Si3–O4", "group": "O(Si)", "length_ang": 1.628, "bond_order": 0.73, "charge": -1.02, "hydrogen_bonds_accepted": 0, "angle_from_the_leaving_atom": 109}, {"atoms": "Si3–O6", "group": "O(Si)", "length_ang": 1.628, "bond_order": 0.73, "charge": -1.02, "hydrogen_bonds_accepted": 0, "angle_from_the_leaving_atom": 109}], "highest_filled_eV": -10.949, "lowest_empty_eV": 0.882}, "etchant_with_its_waters": {"molecules": "Cl₂ + 3 H₂O", "highest_filled_eV": -10.722, "imaginary_modes_counted_as_real_per_cm": ["30i"]}}, "mechanism": "oxidation in one step", "lowest_path_found": [{"point": "the reactants' complex", "molecules": "Si₄H₁₀O₃ + Cl₂ + 3 H₂O", "free_energy_at_25_C_kJ_per_mol": {"ωB97M-V": 39.9, "PBE0-D3(BJ)": 37.6, "r²SCAN-D4": 36.3, "LC-ωPBE-D3(BJ)": 40.5, "ωB97M-V in C-PCM": 42.1}, "energy_without_thermal_terms_by_ωB97M-V_kJ_per_mol": -30.6, "centre": "Si3", "centre's_charge": 1.69, "centre's_neighbours": [{"atoms": "Si3–H8", "group": "H, which leaves", "length_ang": 1.467, "bond_order": 0.84, "charge": -0.2}, {"atoms": "Si3–O2", "group": "O(Si)", "length_ang": 1.614, "bond_order": 0.76, "charge": -1.01, "hydrogen_bonds_accepted": 0, "angle_from_the_leaving_atom": 111}, {"atoms": "Si3–O4", "group": "O(Si)", "length_ang": 1.636, "bond_order": 0.72, "charge": -1.0, "hydrogen_bonds_accepted": 1, "angle_from_the_leaving_atom": 110}, {"atoms": "Si3–O6", "group": "O(Si)", "length_ang": 1.636, "bond_order": 0.72, "charge": -1.01, "hydrogen_bonds_accepted": 1, "angle_from_the_leaving_atom": 110}]}, {"point": "saddle 1", "what": "Between the two ends of its descents, Si3–O13 forms, H8–Cl9 forms, Si3–H8 breaks, Cl9–Cl10 breaks and H27 moves from O13 to O12.", "unstable_mode_per_cm": "46i", "that_mode_mostly_changes": ["H8–Cl9"], "free_energy_at_25_C_kJ_per_mol": {"ωB97M-V": 51.7, "PBE0-D3(BJ)": 62.5, "r²SCAN-D4": 68.5, "LC-ωPBE-D3(BJ)": 47.6, "ωB97M-V in C-PCM": 54.3}, "energy_without_thermal_terms_by_ωB97M-V_kJ_per_mol": -12.6, "centre": "Si3", "centre's_charge": 1.61, "centre's_neighbours": [{"atoms": "Si3–H8", "group": "H, which leaves", "length_ang": 1.474, "bond_order": 0.82, "charge": -0.22}, {"atoms": "Si3–O2", "group": "O(Si)", "length_ang": 1.656, "bond_order": 0.69, "charge": -1.01, "hydrogen_bonds_accepted": 0, "angle_from_the_leaving_atom": 121}, {"atoms": "Si3–O4", "group": "O(Si)", "length_ang": 1.714, "bond_order": 0.59, "charge": -1.02, "hydrogen_bonds_accepted": 0, "angle_from_the_leaving_atom": 97}, {"atoms": "Si3–O6", "group": "O(Si)", "length_ang": 1.658, "bond_order": 0.69, "charge": -1.02, "hydrogen_bonds_accepted": 0, "angle_from_the_leaving_atom": 119}, {"atoms": "Si3–O13", "group": "OH₂", "length_ang": 2.054, "bond_order": 0.32, "charge": -0.72, "hydrogen_bonds_accepted": 0, "angle_from_the_leaving_atom": 80}], "other_changing_bonds": [{"atoms": "H8–Cl9", "length_ang": 2.971, "bond_order": 0}]}, {"point": "the products' complex", "molecules": "Si₄H₁₀O₄ + 2 H₃O⁺ + 2 Cl⁻", "free_energy_at_25_C_kJ_per_mol": {"ωB97M-V": -296.0, "PBE0-D3(BJ)": -302.4, "r²SCAN-D4": -301.9, "LC-ωPBE-D3(BJ)": -306.4, "ωB97M-V in C-PCM": -291.5}, "energy_without_thermal_terms_by_ωB97M-V_kJ_per_mol": -381.6, "centre": "Si3", "centre's_charge": 1.96, "centre's_neighbours": [{"atoms": "Si3–H8", "group": "H(O), which leaves", "length_ang": 2.815, "bond_order": 0, "charge": 0.42}, {"atoms": "Si3–O2", "group": "O(Si)", "length_ang": 1.648, "bond_order": 0.68, "charge": -0.99, "hydrogen_bonds_accepted": 0}, {"atoms": "Si3–O4", "group": "O(Si)", "length_ang": 1.601, "bond_order": 0.77, "charge": -1.0, "hydrogen_bonds_accepted": 0}, {"atoms": "Si3–O6", "group": "O(Si)", "length_ang": 1.606, "bond_order": 0.76, "charge": -1.01, "hydrogen_bonds_accepted": 0}, {"atoms": "Si3–O12", "group": "OH", "length_ang": 1.644, "bond_order": 0.71, "charge": -0.85, "hydrogen_bonds_accepted": 1}]}], "barrier": {"at_25_C_kJ_per_mol": {"ωB97M-V": 51.7, "PBE0-D3(BJ)": 62.5, "r²SCAN-D4": 68.5, "LC-ωPBE-D3(BJ)": 47.6, "ωB97M-V in C-PCM": 54.3}, "range_over_the_methods_kJ_per_mol": 20.9, "that_range_as_percent_of_ωB97M-V's_barrier": 40, "by_ωB97M-V_it_runs": "from the separate reactants to saddle 1", "its_parts_by_ωB97M-V_kJ_per_mol": {"energy_in_a_vacuum": -5.3, "the_continuum": -7.4, "zero_point_energy": 6.6, "thermal_enthalpy": 0.2, "minus_T_times_entropy": 57.6}, "the_same_rise_by_the_structures'_B3LYP-D4_kJ_per_mol": 76.5}, "rates": [{"celsius": 25, "barrier_by_ωB97M-V_kJ_per_mol": 51.7, "log10_of_the_rate_per_second_with_1_mol_per_L_of_etchant": {"ωB97M-V": 3.7, "PBE0-D3(BJ)": 1.8, "r²SCAN-D4": 0.8, "LC-ωPBE-D3(BJ)": 4.5, "ωB97M-V in C-PCM": 3.3}, "log10_of_the_dilute_rate_constant_from_the_separate_reactants_by_ωB97M-V_L_per_mol_s": 3.7}, {"celsius": 80, "barrier_by_ωB97M-V_kJ_per_mol": 62.6, "log10_of_the_rate_per_second_with_1_mol_per_L_of_etchant": {"ωB97M-V": 3.6, "PBE0-D3(BJ)": 2.0, "r²SCAN-D4": 1.1, "LC-ωPBE-D3(BJ)": 4.2, "ωB97M-V in C-PCM": 3.2}}], "net_reaction": {"about": "That bond's reaction with the neutral reagent, between separate molecules in the continuum with no explicit water, each at 1 mol/L but for water, which is pure. The path's own products may differ from these, as by taking up water. Against eight measured equilibria, ωB97M-V's net reactions are 28 kJ/mol (109%) too favourable for the four in which HF replaces a borate's OH, and 6 (47%) off on average for the rest.", "smiles": "ClCl + [SiH3]O[SiH](O[SiH3])O[SiH3] >> Cl + [SiH3]O[Si](Cl)(O[SiH3])O[SiH3]", "free_energy_at_25_C_kJ_per_mol": {"ωB97M-V": -286.5, "PBE0-D3(BJ)": -284.6, "r²SCAN-D4": -290.5, "LC-ωPBE-D3(BJ)": -295.9, "CCSD(T)": -288.5, "ωB97M-V in C-PCM": -287.5}, "energy_without_thermal_terms_by_ωB97M-V_kJ_per_mol": -286.7}, "other_saddles_or_held_points": {"about": "These are the structures' own B3LYP-D4 energies, with no thermal terms, above the reactants' complex. None is on the paths above.", "list": [{"between": ["the reactants' complex", "an adduct"], "is_a_saddle": true, "energy_kJ_per_mol": 41.5, "changing_bonds_ang": ["Si–O 2.18"]}]}, "starts_in_the_search": 7076, "series": ["Si–H, with SiH₃ or OSiH₃ on the centre, in which what changes is the number of OSiH₃ groups on the centre", "Si(OSiH₃)₃–H with each etchant"], "structures_ang": {"the separate cluster": ["Si 1.276 -0.475 -2.249", "O 0.045 0.480 -1.705", "Si -1.075 0.769 -0.561", "O -0.399 1.595 0.669", "Si 0.950 1.862 1.581", "O -1.669 -0.642 -0.009", "Si -1.509 -1.902 1.044", "H 1.302 -1.741 -1.478", "H 2.558 0.246 -2.074", "H 1.051 -0.760 -3.684", "H -2.163 1.560 -1.137", "H 2.108 1.162 0.973", "H 0.714 1.347 2.949", "H 1.207 3.319 1.628", "H -1.102 -3.111 0.291", "H -2.815 -2.134 1.702", "H -0.480 -1.574 2.061"], "the reactants' complex": ["Si 1.746 3.076 -0.214", "O 0.401 2.276 -0.735", "Si -0.886 1.326 -0.518", "O -0.744 -0.005 -1.460", "Si -0.032 -0.528 -2.871", "O -0.939 0.815 1.035", "Si -1.984 0.630 2.317", "H -2.120 2.045 -0.853", "Cl 2.797 -0.459 -0.397", "Cl 3.948 -0.268 -2.127", "O 0.393 -3.130 1.298", "O -1.860 -2.251 0.012", "O 1.491 -0.675 1.629", "H 2.845 2.825 -1.171", "H 1.441 4.525 -0.171", "H 2.119 2.603 1.139", "H 0.619 -1.826 -2.598", "H -1.095 -0.700 -3.887", "H 0.954 0.473 -3.329", "H -3.375 0.586 1.811", "H -1.634 -0.633 2.999", "H -1.812 1.775 3.239", "H -2.246 -2.873 -0.623", "H -0.451 -2.883 0.844", "H -1.538 -1.505 -0.531", "H 0.120 -3.526 2.140", "H 1.120 -1.594 1.544", "H 0.721 -0.095 1.480"], "saddle 1": ["Si -2.138 2.063 -1.478", "O -0.983 1.739 -0.346", "Si -0.443 0.321 0.316", "O -1.578 -0.702 -0.460", "Si -2.717 -1.824 -0.140", "O 0.915 -0.313 -0.393", "Si 1.158 -1.420 -1.589", "H -0.781 -0.059 1.700", "Cl 0.337 -2.793 2.025", "Cl 0.152 -4.762 1.567", "O 2.287 3.057 -0.401", "O 2.349 -0.130 2.830", "O 0.849 1.549 1.337", "H -3.484 1.650 -1.013", "H -2.130 3.531 -1.685", "H -1.836 1.394 -2.766", "H -3.942 -1.522 -0.924", "H -3.068 -1.835 1.305", "H -2.239 -3.178 -0.518", "H 2.625 -1.537 -1.771", "H 0.611 -2.750 -1.231", "H 0.547 -0.969 -2.864", "H 3.049 2.573 -0.757", "H 1.714 3.205 -1.170", "H 2.904 0.266 3.519", "H 2.964 -0.648 2.286", "H 1.464 1.003 1.892", "H 1.417 2.093 0.729"], "the products' complex": ["Si 2.791 0.696 0.109", "O 1.185 0.207 0.249", "Si -0.220 0.774 -0.400", "O -0.905 -0.362 -1.298", "Si -0.793 -1.639 -2.345", "O 0.141 2.115 -1.208", "Si 0.049 3.143 -2.500", "H 1.009 -1.155 1.241", "Cl -1.567 -3.327 0.894", "Cl -0.156 -0.840 4.402", "O -2.303 -0.805 2.316", "O -1.296 1.079 0.805", "O 0.874 -1.940 1.849", "H 3.171 0.692 -1.321", "H 2.935 2.051 0.682", "H 3.576 -0.294 0.874", "H -0.482 -1.101 -3.691", "H 0.290 -2.549 -1.914", "H -2.097 -2.331 -2.373", "H 1.422 3.588 -2.824", "H -0.547 2.427 -3.651", "H -0.791 4.301 -2.124", "H -2.155 -1.682 1.814", "H -1.994 -0.061 1.700", "H -1.647 -0.801 3.097", "H -1.161 1.856 1.373", "H 0.081 -2.478 1.482", "H 0.590 -1.566 2.761"]}, "run_times": ["search by a learned potential (OrbMol-v2) plus a model of solvation (28 atoms): 709 s on 32 vCPUs (AMD EPYC).", "convergence of saddles, with the descents to their ends, by B3LYP-D4 in C-PCM water, in PySCF, 6 runs (28 atoms): 90 to 2,730 s each on 16 vCPUs (AMD EPYC, Intel Xeon).", "relaxation of the lowest candidates by B3LYP-D4 in C-PCM water, in PySCF, 2 runs (28 atoms): 762 to 915 s each on 16 vCPUs (AMD EPYC, Intel Xeon).", "vibrations by B3LYP-D4 in C-PCM water, in PySCF, 4 runs (28 atoms): 618 to 1,075 s each on 32 vCPUs (AMD EPYC, Intel Xeon).", "def2-TZVPD single points in PySCF, in four functionals in SMD water, and in ωB97M-V also in C-PCM and a vacuum, 5 runs (28 atoms): 689 to 874 s each on 8 vCPUs (AMD EPYC, Intel Xeon).", "search by a learned potential (OrbMol-v2) plus a model of solvation, 3 runs (11 to 17 atoms): 191 to 243 s each on 16 vCPUs (AMD EPYC, Intel Xeon).", "relaxation of the lowest candidates by B3LYP-D4 in C-PCM water, in PySCF, 2 runs (17 atoms): 175 to 188 s each on 8 vCPUs (AMD EPYC).", "vibrations by B3LYP-D4 in C-PCM water, in PySCF, 2 runs (17 atoms): 191 to 233 s each on 16 vCPUs (AMD EPYC).", "relaxation of the lowest candidates by B3LYP-D4 in C-PCM water, in PySCF, 3 runs (2 to 11 atoms): 12 to 129 s each on 4 vCPUs (AMD EPYC).", "vibrations by B3LYP-D4 in C-PCM water, in PySCF, 3 runs (2 to 11 atoms): 7 to 152 s each on 4 vCPUs (AMD EPYC).", "search by a learned potential (OrbMol-v2) plus a model of solvation, 2 runs (2 atoms): 9 to 12 s each on 4 vCPUs (AMD EPYC).", "def2-TZVPD single points in PySCF, in four functionals in SMD water, and in ωB97M-V also in C-PCM and a vacuum, 5 runs (2 to 17 atoms): 9 to 277 s each on 4 vCPUs (AMD EPYC)."]}